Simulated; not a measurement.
{"formula": "CuGaOS", "space_group": "P2_1/c", "property": "point defect", "of": {"defect": "S on O's site"}, "method": {"name": "r²SCAN supercell at one k-point, searched from several starting structures in PBEsol, relaxed in VASP, given its energies by single points in our DFT code, corrected for its size, and set against HSE06's band edges", "program": "VASP 6.6.1 for the supercells' structures, with our DFT code for their energies, our DFT code for the band edges and the permittivity, and pydefect 0.10.1 for the correction", "known_error": "This sort of defect wasn't checked systematically, but donors' levels deeper than 0.1 eV were 0.4 eV from measured ones on average, and anion vacancies' 0.6 eV; formation energies were 0.5 eV off for Schottky and Frenkel pairs, nearly all in halides, and a like calculation of neutral oxygen vacancies was 0.8 eV off. All those tests but the oxygen vacancies' had VASP's energies for the supercells, and not our DFT code's. The cells weren't relaxed again in our DFT code, which would usually change the energies only slightly."}, "notes": ["Charges from +2 to −2 were calculated, in a supercell of 64 atoms whose images lie 10.5 Å apart. There, at one mean-value k-point, away from Γ, VASP relaxed 15 defect structures with PBEsol, and then, with r²SCAN, the best at each charge that the defect held. A relaxation stops, often at its first step in the second functional, once it is predicted to gain under 4 meV more in the first or 8 meV in the second, and that gain is counted. One that runs out of steps may have up to 50 meV left. The size correction (after Kumagai and Oba) uses a static permittivity of 8.4 to 11.0 by axis, from our DFT code's perturbation theory with r²SCAN. That functional gives this crystal a direct gap of only 0.44 eV, so the permittivity is a rough one, from a coarse k-mesh that avoids the points of high symmetry.", "An electron that might trap itself beside it wasn't sought. Only the nearest neighbours are listed, so longer bonds may be left out.", "The remaining notes are on the crystal's structure and ground state.", "r²SCAN puts Cu's and Ag's filled d levels too high, so such a compound's gap is typically 0.6 to 1.1 eV too narrow, and can close."], "caution": "Some of these results are doubtful; see the notes after them.", "structure": {"cell": {"a": 8.685, "b": 5.255, "c": 5.884, "beta": 86.36}, "sites": [["Cu", "4e", 0.0231, 0.2452, 0.4938], ["Ga", "4e", 0.3911, 0.0846, 0.6725], ["O", "4e", 0.468, 0.1907, 0.3785], ["S", "4e", 0.1461, 0.5139, 0.2384]], "relaxed_in": "r²SCAN", "starting_structure": "a calculated one from the Open Quantum Materials Database"}, "values": {"host_band_gap_eV": 1.34, "stable_charges": [0], "transition_levels": [], "formation_energy_with_fermi_level_at_valence_band_top_eV": {"0": 0.93}, "formation_energy_with_fermi_level_in_mid_gap_eV": 0.93, "growth_for_these_energies": {"favours_the_defect": "most", "chemical_potentials_from_elements_at_0_K_eV": {"S": -0.67, "O": -2.47}, "in_equilibrium_with": ["the phases into which the crystal would decompose, in its place", "elemental Cu", "solid Cu₃S₂ (structure by analogy)", "solid Ga₂O₃ from the Materials Project", "solid CuGaS₂ from the Materials Project"]}}, "ground_state": {"method": "r²SCAN", "program": "our DFT code", "energy_above_hull_meV_per_atom": 90, "magnetic_order": "none"}, "notes_on_the_results": {"notes": ["Aligned by the mean electrostatic potential, HSE06's valence-band top lies 0.66 eV below r²SCAN's, and its conduction-band bottom 0.23 eV above r²SCAN's, whose gap is 0.45 eV with the supercell's settings. Unless it is said below, a deep level stays put while those edges move, so its depth changes by that edge's shift.", "The formation energies and levels are from single points in our DFT code with r²SCAN, at the same k-point, on the structures that VASP relaxed: the perfect cell's and the defect's at a charge of 0. The elements' energies are our DFT code's too, as the chemical potentials are. The structures, the spins and the orbitals that decide which states count are VASP's. So are r²SCAN's own gap and band edges above.", "The defect is neutral at every Fermi level, with no level in the gap.", "At a charge of 0, it has 3 Ga at 2.24 to 2.31 Å, where O had 3 Ga at 1.85 to 1.91 Å, and lies 0.7 Å off the site.", "These energies put the crystal 90 meV per atom above its competing phases of other formulas, so it is taken as level with them, which narrows the chemical potentials' range or fixes them.", "O₂ is taken as no richer than at 1000 K and 1 bar, and all else is at 0 K. No growth is in equilibrium with so unstable a crystal. Its own atoms' chemical potentials are on average 0.09 eV higher than those that are used, and one element's may be many times that, which would shift the formation energies, but not the levels. The supercell's shape and volume were held, and the strain around this S reaches its images, so the formation energies may be too high or too low."]}, "run_times": {"this_property": ["Our DFT code, r²SCAN single point (16 atoms, 36 k-points): 6 s on 4 vCPUs (AMD EPYC 9R45).", "Our DFT code, HSE06 single point (16 atoms, 75 k-points): 1.7 min on 16 vCPUs (Intel Xeon).", "Our DFT code, r²SCAN single point with band energies (16 atoms, 80 k-points, bands at 4 k-points): 20 s on 4 vCPUs (Intel Xeon).", "Our DFT code, r²SCAN DFPT permittivity and Born charges with their ground state (16 atoms, 32 k-points): 90 s on 16 vCPUs (AMD EPYC).", "Our DFT code, r²SCAN DFPT Γ-point phonons with their ground state (16 atoms, 32 k-points): 19 min on 16 vCPUs (Intel Xeon).", "pydefect, finite-size charge corrections, 12 runs: 2 to 5 s each on 4 vCPUs (AMD EPYC), summing to 37 s.", "Our DFT code, r²SCAN single point, 2 runs (64 atoms, 1 k-point): 18 to 65 s each on 4 vCPUs (Intel Xeon).", "Its runs, timed or not, include those on the perfect crystal, and any on an element, but not those behind its hull of competing phases."]}}